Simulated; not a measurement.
{"formula": "TlGeAsO6", "space_group": "P312", "property": "spin–orbit splittings at the band edges", "method": {"name": "r²SCAN with spin–orbit coupling", "program": "dft", "known_error": "In our tests on 11 semiconductors with no atom heavier than tellurium, r²SCAN's split-off energies were typically 5% under the measured ones (in Carrier and Wei, arXiv:cond-mat/0403409), while its gaps are usually too narrow, and its spin splittings have had only one test against measurement (Sakano et al., arXiv:1205.3005)."}, "notes": ["The bands, and so the gap, were made self-consistent with spin–orbit coupling, with no atom moved.", "Coordinates of k are in the reciprocal axes of the conventional cell.", "The remaining notes are on the crystal's structure and ground state.", "The gap in r²SCAN is typically 20 to 30% too narrow, by our tests."], "structure": {"cell": {"a": 4.918, "c": 4.746}, "sites": [["Tl", "1a", 0, 0, 0], ["Ge", "1d", "1/3", "2/3", 0.5], ["As", "1f", "2/3", "1/3", 0.5], ["O", "6l", 0.3766, 0.0075, 0.2845]], "relaxed_in": "r²SCAN", "starting_structure": "a calculated one from the Alexandria database"}, "values": {"r²SCAN_gap_without_the_coupling_eV": 1.34, "r²SCAN_gap_with_the_coupling_eV": 1.35, "valence_top_at": "near k = (0.17, 0.17, 0.33)", "conduction_bottom_at": "Γ", "valence_spin_splitting_meV": 10, "conduction_spin_splitting_meV": 0, "conduction_spin_splitting_coefficient_α_eV_Å": "under 0.05"}, "ground_state": {"method": "r²SCAN", "program": "dft", "energy_above_hull_meV_per_atom": 0, "magnetic_order": "none"}, "notes_on_the_results": {"notes": ["Without the coupling, neither edge is a threefold level that lies clear of the other bands, so no split-off energy is given.", "Spins at the valence edge: the band's two branches lie 9.8 meV apart. The edge is a valley away from the k-points at which time reversal makes them meet, so it has no linear coefficient.", "Spins at the conduction edge: the band's two branches lie within 1 meV of each other. Near Γ they have no splitting that is linear in k, or one with a coefficient under 0.05 eV Å."]}, "run_times": {"this_property": ["r²SCAN+SOC single point with band energies (9 atoms, 5×5×5 k-mesh, with a search for the band edges over many further k-points): 10 s on 16 vCPUs (AMD EPYC)."]}}